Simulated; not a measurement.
{"step": "IrCl(CO)3* → Ir(CO)3* + Cl*", "covered_by": "B*, 22 in the cell, or 21.3 a nm²", "face": "Ir(111)", "about": "Part of a network of reactions for the thermal atomic layer deposition of Ir on itself. The slab was cut from the crystal at rev-vdW-DF2's lattice (a = 3.859 Å), and is 11.1 Å thick, with its lowest 67% of atoms held. In rev-vdW-DF2's tests of this slab with Cl, CO and an adatom, a finer k-mesh than the energies' moved an energy of adsorption by up to 0.02 eV (1.0%), a wider cell (where the site was the same) by 0.05 eV (2.3%), and more held layers by 0.06 eV (2.9%), where the percentages are of those energies' mean size.", "method": "Plane-wave PAW DFT in our DFT code. rev-vdW-DF2 made the structures and vibrations, from starts that learned potentials proposed, and r²SCAN+rVV10, optB88-vdW and RPBE are single points on those structures. optB88-vdW is close kin to rev-vdW-DF2, so their agreement shows little. RPBE has no dispersion, so it binds large fragments too weakly, to the slab and to each other. A star marks what is adsorbed. Energies are electronic, with no zero-point energy unless they say so. PET-MAD ran with D3 dispersion. The slab is Ir96, with its lowest 64 atoms held, in a cell of 1.03 nm² by 30 Å, with a dipole correction. Its k-mesh is 2×2 shifted for structures and 3×3 shifted for energies, which are extrapolated from a Gaussian smearing of 0.2 eV. Each energy had a search for lower electronic states. rev-vdW-DF2's also tested for a magnet, and the other methods have spin only where it found one. In a bond or a structure the slab's atoms are marked (s) and the layer's (l), and z is from the slab's highest atom under the layer alone. Atoms count as bonded within 1.22 times the sum of their covalent radii plus 0.1 Å, and hollows of different stacking aren't told apart. Wavenumbers are with the slab held still, so by the reduced mass the stretch of a bond to one of its atoms is too low, by up to about half where that atom is much the lighter. The layer is held still too, so the stretch of a heavy atom's bond to one of its light atoms can be several times too low. The layer serves as the surface. Its atoms stay near their places in the lowest arrangement found in which all touch the slab, and none of the slab's moves by over about 1.8 Å. Each energy is taken against that layer alone. Whatever the equation names is added to the whole layer. Whether such a layer would form, or last at a process's temperature, isn't tested here. Each reactant and product is at its lowest found, in a cell of its own with the whole layer.", "the_layer_alone_in_rev-vdW-DF2": {"copies_by_their_bonds": {"B to 3 Ir": 10, "B to 2 Ir": 6, "B to 1 Ir": 5, "B to 7 Ir": 1}, "contacts_of_bonding_length_between_copies": {"B–B": 33}, "copies_under_a_slab_atom": 1, "it_rebuilds_the_face": "It moves atoms of the slab by up to about 1.4 Å."}, "search": "The learned potential PET-MAD began 18 scans and 40 guesses with the bonds half made, and refined the lowest. DFT tried 3 of its lowest paths, and a lower one may exist. Moves between sites are taken to be faster than the step.", "known_errors": ["Against 15 barriers of small molecules on Ru, Rh, Ir and NiAl, derived from measurements (three are those of functionals that match molecular beams, one of them RPBE), the mean absolute error was 0.41 eV (46% of the mean size) in rev-vdW-DF2, 0.50 (55%) in r²SCAN+rVV10, 0.35 (39%) in optB88-vdW and 0.16 (18%) in RPBE. On average rev-vdW-DF2 put the 7 from the gas 0.56 eV (77%) too low, the 5 splittings on the surface 0.29 eV (31%) too low and the 3 recombinations 0.28 eV (22%) too high. In rev-vdW-DF2, 29 differences between them of over 0.2 eV (0.87 on average) were 58% off, and 86% had the right sign. So rev-vdW-DF2 missed our pass mark (0.2 eV and 25%, with differences under 50% off and 85% right in sign). RPBE met it. Trends between faces are barely tested. No measured case had a halogen, a precursor or a large ligand, or was on Mo or a silicide.", "In all 26 whole reactions that were checked against tabulated enthalpies (of metal halides, carbonyls and RuO₄), all four methods put the way from the gaseous precursor to the film too far uphill, by a mean 1.6 to 1.9 eV a molecule (47% to 57% of the mean size). Their spread doesn't show this error, and how it's shared among the steps is unknown.", "That check is of clean faces. Among spectators only two values were checked, water's binding among O on Ru and CO's barrier to burning among O on Rh (with 0.44 of a layer, against the measured 0.5), and the mean absolute error was 0.18 eV (20% of the mean size) in rev-vdW-DF2, 0.33 (37%) in r²SCAN+rVV10, 0.18 (21%) in optB88-vdW and 0.27 (30%) in RPBE. These are too few for a pass.", "A lower arrangement may exist. A fragment that is no step's reactant has seldom had such a start.", "Of 161 random states and tops on covered faces, a search twice as long from another seed found one lower by over 0.1 eV for 29 (18%), by 1.12 eV at most, and only a higher one for 25. It found one for 1 of the 2 that had none.", "In 14 random cases with no spin in the narrower cells, VASP's r²SCAN+rVV10 gave the saddles' heights over their two ends within 0.008 eV of this program's on average (1.0% of their mean size), and 0.04 eV at worst."], "outcome": "On the lowest proposed path DFT found no saddle, and its start relaxed straight to the products. The top is no stationary point: DFT relaxed it with its reacting coordinates held where PET-MAD's path was highest, and with springs on any other bond within the adsorbate that was about to part.", "top_above_the_reactants_eV": {"covered": {"rev-vdW-DF2": 0.08, "r²SCAN+rVV10": 0.05, "optB88-vdW": 0.14, "RPBE": -0.13, "range": "0.27 eV, of values near zero (0.09 eV without RPBE)"}, "clean": {"rev-vdW-DF2": 0.13, "r²SCAN+rVV10": 0.19, "optB88-vdW": 0.15, "RPBE": 0.11}}, "top_above_the_free_molecule_eV": {"covered": {"rev-vdW-DF2": -2.38, "r²SCAN+rVV10": -2.66, "optB88-vdW": -2.17, "RPBE": -0.82, "range": "1.84 eV, 92% of their mean size (0.49 eV without RPBE)", "signs": "agree"}, "clean": {"rev-vdW-DF2": -3.2, "r²SCAN+rVV10": -3.76, "optB88-vdW": -3.09, "RPBE": -1.44}}, "rates": {"about": "By transition-state theory, at kT/h over the highest in free energy of the top and the two sides, with no tunnelling, diffusion or count of equivalent paths. Where two fragments meet, a constant is per site, and is to be multiplied by both coverages. The adsorbate's atoms vibrate harmonically on a rigid slab, with imaginary modes and those under 50 cm⁻¹ raised to that, which understates the entropy of what is loosely bound. They leave out the layer's own vibrations and the entropy of its arrangements. The products apart have no energy here, so no rise to them is counted.", "°C": [200, 300, 400], "forward": {"rev-vdW-DF2_zero_point_change_to_the_top_eV": -0.04, "rev-vdW-DF2_prefactor_over_the_top_at_300_°C_per_s": "9.0e+12", "log10_rate_constant_per_s": {"rev-vdW-DF2": [12.4, 12.6, 12.7], "r²SCAN+rVV10": [12.8, 12.9, 12.9], "optB88-vdW": [11.8, 12.1, 12.3], "RPBE": [13.0, 13.1, 13.1], "range": [1.2, 1.0, 0.8], "range_without_RPBE": [1.0, 0.8, 0.6]}}, "from_the_gas": {"about": "Of an ideal gas that is trapped at every collision, and then either leaves or takes this step, on 15 sites a nm².", "collisions_per_site_and_s_at_10_Pa": [4600.0, 4200.0, 3800.0], "log10_chance_per_collision": {"rev-vdW-DF2": [0.0, 0.0, 0.0], "r²SCAN+rVV10": [0.0, 0.0, 0.0], "optB88-vdW": [0.0, 0.0, 0.0], "RPBE": [-0.1, -0.7, -1.3], "range": [0.1, 0.7, 1.3], "range_without_RPBE": [0.0, 0.0, 0.0]}}}, "in_rev-vdW-DF2": {"apart": {"IrCl(CO)3*": "Ir to 3 B; C to 1 B; O to 1 B"}, "along_the_path": {"top": {"eV_against_the_top_on_the_structures_mesh": 0.0, "parting_Ir1–Cl8_Å": 3.19, "bonded": "Ir to 4 B; Cl to 1 B"}, "after": {"eV_against_the_top_on_the_structures_mesh": -0.05, "parting_Ir1–Cl8_Å": 3.29, "bonded": "Ir to 3 B; Cl to 1 B"}}, "at_the_top": {"bonds_to_the_slab_Å": {"Ir1–B(l)": [2.13, 2.25, 2.29, 2.43], "Cl8–B(l)": [1.82]}, "own_bonds_Å": {"Ir1–C2": 1.96, "C2–O3": 1.15, "Ir1–C4": 1.95, "C4–O5": 1.15, "Ir1–C6": 1.95, "C6–O7": 1.15}, "bader_charge_e": -0.51, "bader_charges_e": {"Ir1": 0.35, "C2": 1.02, "O3": -1.08, "C4": 1.02, "O5": -1.08, "C6": 1.02, "O7": -1.08, "Cl8": -0.67}, "work_function_eV": {"the_layer_alone": 5.32, "with_it": 4.77}, "wavenumbers_cm-1": "41 53 71 78 86 92 100 113 121 149 176 325 339 360 377 397 404 408 445 467 473 2024 2033 2070", "structure_Å": "Ir1 0.00 0.00 2.34; C2 -1.60 0.58 3.32; O3 -2.50 0.95 3.92; C4 0.40 -1.56 3.45; O5 0.53 -2.49 4.10; C6 1.39 1.05 3.23; O7 2.26 1.59 3.75; Cl8 -0.14 3.18 2.07; B(l) 1.77 -0.23 0.90; B(l) 0.18 0.69 0.21; B(l) -1.00 -1.42 0.65; B(l) -1.52 0.31 0.88; B(l) 0.02 3.95 0.43"}}, "notes": ["Where a top lies below the reactants or the products, the barrier is only the rise to the higher of those."], "doubts": ["Some of these results are doubtful; see the notes after them."], "notes_on_the_results": {"doubts": ["IrCl(CO)3* moves an atom of the slab or the layer by 0.92 Å, so it doesn't simply lie on the face as that was cut.", "In rev-vdW-DF2 1 of 5 starts of IrCl(CO)3* didn't stay as they were. The lowest of those became Ir(CO)3* + Cl*, 1.00 eV below the given state, which may be short-lived.", "On PET-MAD 22 of 64 starts of IrCl(CO)3* on the clean face broke up, so it may split as it lands. Its state is only the lowest that stayed whole.", "The top moves an atom of the slab or the layer by 0.79 Å, so it doesn't simply lie on the face as that was cut.", "Another path has a saddle in rev-vdW-DF2, at +0.51 eV from this top."]}, "run_times": ["a search for a fragment's layers with the learned potential PET-MAD (120 atoms): 2,383 s on 16 vCPUs (AMD EPYC).", "anneals by molecular dynamics, and relaxations with a learned potential, and not DFT (118 atoms): 111 s on one shared H100.", "relaxations with a learned potential, and not DFT (118 atoms): 3 s on one shared H100.", "rev-vdW-DF2 relaxation of a slab in our DFT code, 5 runs (118 atoms): 94 to 201 s each on 16 vCPUs (AMD EPYC).", "rev-vdW-DF2 single point on a slab in our DFT code, with a search for lower electronic states, 4 runs (118 to 126 atoms): 68 to 689 s each on 16 vCPUs (AMD EPYC).", "a search for a fragment's poses with the learned potential PET-MAD (126 atoms): 1,959 s on 16 vCPUs (AMD EPYC).", "a search for a step's saddles with the learned potential PET-MAD (126 atoms): 2,734 s on 16 vCPUs (Intel Xeon).", "rev-vdW-DF2 search for a saddle and its ends in our DFT code, with the learned potential PET-MAD choosing the steps (126 atoms): 2,224 s on 16 vCPUs (AMD EPYC).", "r²SCAN+rVV10 single point on a slab in our DFT code, with a search for lower electronic states, 2 runs (118 to 126 atoms): 435 to 508 s each on 16 vCPUs (AMD EPYC).", "optB88-vdW single point on a slab in our DFT code, with a search for lower electronic states, 2 runs (118 to 126 atoms): 120 to 145 s each on 16 vCPUs (Intel Xeon).", "RPBE single point on a slab in our DFT code, with a search for lower electronic states, 2 runs (118 to 126 atoms): 83 to 94 s each on 16 vCPUs (AMD EPYC, Intel Xeon).", "rev-vdW-DF2 force constants of an adsorbate by finite differences in our DFT code, 2 runs (126 atoms): 621 to 812 s each on 16 vCPUs (AMD EPYC)."]}